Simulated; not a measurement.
{"formula": "GeSiON2", "space_group": "Cm", "property": "electronic permittivity and Born charges", "method": {"name": "HSE06 perturbation theory, with the ions held, on the structure from r²SCAN", "program": "dft", "known_error": "In our tests of HSE06 on 19 crystals without moments, the electronic permittivity was typically 2% from the measured one, and at worst 35% too low."}, "notes": ["The indices and the reflectance, at normal incidence, hold well below the gap and above the vibrations, and the polarisability is by Clausius and Mossotti's relation. A single permittivity is a mean over directions, and the single index and the reflectance follow from the mean electronic permittivity. The principal indices are listed lowest first, and the birefringence is their spread.", "Tensors have x along a and y in the plane of a and b, and a Born tensor is that of the atom at its site's listed position, with a row for each direction of the field. An element's sites are numbered in the structure's order.", "The structure's stability wasn't tested in HSE06.", "The remaining notes are on the crystal's structure and ground state.", "The gap in r²SCAN is typically 20 to 30% too narrow, by our tests."], "structure": {"cell": {"a": 5.623, "b": 9.077, "c": 4.987, "beta": 90.49}, "sites": [["Ge", "4b", 0, 0.1781, 0], ["Si", "4b", 0.195, 0.3266, 0.4952], ["O", "2a", 0.1119, 0, 0.9485], ["O", "2a", 0.6585, 0, 0.4212], ["N", "4b", 0.2124, 0.2989, 0.8346], ["N", "4b", 0.4633, 0.2734, 0.354]], "relaxed_in": "r²SCAN", "starting_structure": "a calculated one from the Materials Project"}, "values": {"electronic_permittivity": 3.4, "refractive_index": 1.85, "principal_refractive_indices": [1.787, 1.854, 1.893], "birefringence": 0.106, "reflectance_below_the_gap": 0.088, "electronic_polarisability_Å3_per_formula_unit": 6.76, "electronic_permittivity_tensor": [[3.44, 0, -0.01], [0, 3.19, 0], [-0.01, 0, 3.58]], "born_charges_e": [{"site": "Ge", "mean": 3.32, "tensor": [[3.31, 0.5, -0.01], [-0.28, 3.35, -0.02], [0.01, -0.09, 3.3]]}, {"site": "Si", "mean": 3.37, "tensor": [[3.26, 0.27, 0.04], [0.11, 3.28, -0.21], [0, 0.26, 3.58]]}, {"site": "O1", "mean": -1.95, "tensor": [[-1.3, 0, 0.02], [0, -3.34, 0], [-0.01, 0, -1.2]]}, {"site": "O2", "mean": -2.05, "tensor": [[-1.2, 0, -0.01], [0, -3.57, 0], [0.04, 0, -1.38]]}, {"site": "N1", "mean": -2.35, "tensor": [[-2.56, -0.51, -0.09], [-0.48, -1.59, 0.36], [-0.14, 0.22, -2.89]]}, {"site": "N2", "mean": -2.35, "tensor": [[-2.77, 0.6, 0.06], [0.5, -1.59, 0.31], [0.11, 0.24, -2.7]]}]}, "ground_state": {"method": "r²SCAN", "program": "dft", "energy_above_hull_meV_per_atom": 51, "magnetic_order": "none"}, "run_times": {"this_property": ["HSE06 single point (10 atoms, 3×3×3 k-mesh): 14 s on 16 vCPUs (Intel Xeon).", "HSE06 DFPT permittivity and Born charges with their ground state (10 atoms, 3×3×3 k-mesh, further k-points of its own for the field's response): 42 s on 16 vCPUs (Intel Xeon).", "Together these used 15 vCPU-minutes."]}}